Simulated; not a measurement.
{"formula": "Sc2NbZn6", "space_group": "P6/mmm", "property": "electric field gradients and quadrupole couplings", "method": {"name": "r²SCAN", "program": "dft", "known_error": "In our tests on 74 crystals, 83 quadrupole couplings of various elements lay typically 10% from the measured ones, and within 25% four times in five, though small ones can be far off."}, "notes": ["The gradients are for atoms at rest. Vzz is the tensor's principal value of largest size. A coupling is the size of eQVzz/h, for the isotope's tabulated quadrupole moment Q (Stone, IAEA, INDC(NDS)-0833, 2021)."], "caution": "Some of these results are doubtful; see the notes after them.", "values": {"sites": {"Sc": {"Vzz_1e21_V_per_m2": -3.35, "asymmetry": 0.0, "isotope": "45Sc", "quadrupole_coupling_size_MHz": 17.8, "highest_NQR_line_MHz": 3.82}, "Nb": {"Vzz_1e21_V_per_m2": -13.9, "asymmetry": 0.0, "Vzz_axis": "along c (towards a neighbouring Nb)", "isotope": "93Nb", "quadrupole_coupling_size_MHz": 107, "highest_NQR_line_MHz": 17.9}, "Zn": {"Vzz_1e21_V_per_m2": 5.75, "asymmetry": 0.4, "isotope": "67Zn", "quadrupole_coupling_size_MHz": 17.0, "highest_NQR_line_MHz": 4.94}}}, "structure": {"cell": {"a": 7.407, "c": 3.089}, "sites": [["Sc", "2c", "1/3", "2/3", 0], ["Nb", "1a", 0, 0, 0], ["Zn", "6k", 0.3298, 0, 0.5]], "relaxed_in": "r²SCAN", "starting_structure": "a calculated one from the Alexandria database"}, "ground_state": {"method": "r²SCAN", "program": "dft", "energy_above_hull_meV_per_atom": 49, "magnetic_order": "none"}, "notes_on_the_results": {"notes": ["By Löwdin's projections, Nb's d orbitals hold 4.95 electrons, and dxy + dx²−y² − (dxz + dyz)/2 − dz² is −0.13, with z along the axis of Vzz. These counts move charge from anions to cations, so they compare only between sites with like neighbours, and to about 0.03 electron. A positive imbalance makes Vzz more positive, but uneven p orbitals, which aren't counted, often outweigh it.", "At Sc and Zn, a coarser mesh of k-points may change the gradient by up to a quarter, or by 0.04 × 10²¹ V/m² where it is small."]}, "run_times": {"this_property": ["r²SCAN single point with electric field gradients (9 atoms, 3,146 k-points): 12 s on 16 vCPUs (AMD EPYC).", "r²SCAN single point with electric field gradients (9 atoms, 1,701 k-points): 26 s on 4 vCPUs (AMD EPYC).", "r²SCAN single point (9 atoms, 784 k-points): 22 s on 4 vCPUs (AMD EPYC).", "Together these used 6.4 vCPU-minutes."]}}